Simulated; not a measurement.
{"formula": "Na3Sr(CO3)(PO4)", "space_group": "P2_1", "property": "large polarons", "method": {"name": "r²SCAN, by Fröhlich's model and Feynman's solution of it, from the band masses, the Born charges and the vibrations at Γ", "program": "dft", "known_error": "In our tests on six simple semiconductors and halides, the electrons' coupling lay within 20% of the value that follows from measurements in five (listed by Devreese, arXiv:cond-mat/0004497) and was half of it in CuCl (whose measured phonon we took from memory), and holes, edges of d or f bands and compounds of Pb, Bi or Po weren't tested."}, "notes": ["Masses are in electron masses, at the polar phonons' energy from each band edge, and α is the Fröhlich coupling. The model leaves out short-range forces, which can trap a carrier whatever its α.", "Here k is in the reciprocal vectors of the cell that is given.", "The remaining notes are on the crystal's structure and ground state.", "The gap in r²SCAN is typically 20 to 30% too narrow, by our tests."], "caution": "The crystal's structure or ground state is in some doubt; see the notes after the results.", "values": {"electron_frohlich_coupling": 4.41, "electron_polaron_binding_meV": 197, "electron_polaron_mass_m_e": 1.7, "hole_frohlich_coupling": 15.3, "hole_polaron_binding_meV": null, "hole_polaron_mass_m_e": null, "mean_longitudinal_polar_phonon_meV": 42}, "structure": {"cell": {"a": 5.28, "b": 6.864, "c": 9.096, "beta": 91.31}, "sites": [["Na", "2a", 0.0142, 0, 0.337], ["Na", "2a", 0.0223, 0.3264, 0.0261], ["Na", "2a", 0.4892, 0.2724, 0.4688], ["Sr", "2a", 0.4704, 0.5969, 0.1803], ["C", "2a", 0.0227, 0.071, 0.6527], ["P", "2a", 0.4909, 0.5555, 0.8256], ["O", "2a", 0.0259, 0.1135, 0.7923], ["O", "2a", 0.187, 0.5735, 0.421], ["O", "2a", 0.2313, 0.0297, 0.5892], ["O", "2a", 0.357, 0.9438, 0.0544], ["O", "2a", 0.2223, 0.5892, 0.8832], ["O", "2a", 0.4734, 0.4264, 0.6871], ["O", "2a", 0.3677, 0.2452, 0.2134]], "relaxed_in": "r²SCAN", "starting_structure": "a calculated one from the Materials Project"}, "ground_state": {"method": "r²SCAN", "program": "dft", "energy_above_hull_meV_per_atom": 10, "magnetic_order": "none"}, "notes_on_the_results": {"notes": ["ε∞ is 2.42 and ε₀ is 9.05, and 1/ε∞ − 1/ε₀, as a mean over directions, is 0.302. The longitudinal polar modes that screen most lie between 18 and 135 meV. One mean stands for them only roughly.", "Electrons, at Γ: the conductivity mass is 0.57, and α uses ⟨√m⟩² = 0.57. Summed over the polar modes, α is 4.41, and with a mean phonon of 42 meV the length √(ħ/2mω) is 12.6 Å. The polaron is bound by 197 meV, and its mass is 1.7.", "Holes, at Γ: the conductivity mass is 5.3, and α uses ⟨√m⟩² = 6.5. Summed over the polar modes, α is 15.30, and with a mean phonon of 41 meV the length √(ħ/2mω) is 3.8 Å. The polaron is bound by 1140 meV, and its mass is 13000. With the band's anisotropy, the coupling is taken to add to the polaron's mass as α = 19.39 would in a round band. By direction and band, the masses run from about 2.3 to 32 or more, so one mass stands for them only roughly. The polaron's binding and mass count as no value, since so strongly coupled a carrier may well trap itself and hop, which a large polaron's model doesn't describe. Another valley at a point near k = (0.5, 0.37, 0), 0.14 eV further from the gap, is left out.", "The remaining notes are on the crystal's structure and ground state.", "The crystal's relaxation moved far from the starting structure.", "Learned potentials relaxed some other structures of this formula and put them higher, and DFT didn't calculate them, so one may still be lower."]}, "run_times": {"this_property": ["r²SCAN DFPT Γ-point phonons, permittivity and Born charges with their ground state (26 atoms, 36 k-points, further k-points of its own for the field's response): 59 s on 16 vCPUs (AMD EPYC).", "r²SCAN single point with band energies (26 atoms, 36 k-points, bands at 105 k-points): 19 s on 16 vCPUs (AMD EPYC).", "r²SCAN single point with band energies, 3 runs (26 atoms, 36 k-points, bands at 10 k-points): 30 to 36 s each on 4 vCPUs (Intel Xeon), summing to 98 s.", "Together these used 27 vCPU-minutes."]}}